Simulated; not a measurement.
{"formula": "Tl2In2CrCl6", "space_group": "C2/m", "property": "band gap", "method": {"name": "HSE06, without phonons or spin–orbit coupling, but for the values that name the coupling", "program": "dft", "known_error": "In our tests on 44 magnetic insulators of 3d metals, HSE06 missed the measured gap, mostly an edge of absorption, by 0.7 eV on average, and was usually too wide."}, "notes": ["Whether the gap is direct is judged in the zone of the magnetic cell, which is twice as large as the crystal's primitive cell and folds its bands.", "Excitations within a partly filled d shell can absorb light far below this gap.", "That is with the moments along c, and is only an estimate, since a magnet's band edges may be other states in the two methods.", "The remaining notes are on the crystal's structure and ground state.", "r²SCAN+U+rVV10 can choose the wrong magnetic order, or give one to a crystal that really has none."], "structure": {"cell": {"a": 8.231, "b": 11.634, "c": 7.193, "beta": 105.12}, "sites": [["Tl", "4g", 0, 0.2057, 0], ["In", "4h", 0, 0.3544, 0.5], ["Cr", "2c", 0, 0, 0.5], ["Cl", "4i", 0.1524, 0, 0.2563], ["Cl", "8j", 0.1979, 0.1574, 0.6923]], "relaxed_in": "r²SCAN+U+rVV10 (U = 1 eV on Cr)", "starting_structure": "a calculated one from the Alexandria database"}, "values": {"band_gap_eV": 2.5, "gap_type": "direct", "least_direct_gap_eV": 2.5, "band_gap_with_spin_orbit_eV": 2.47, "sizes_of_the_largest_moments_within_atomic_spheres_μB": {"Cr": 3.46}}, "ground_state": {"method": "r²SCAN+U+rVV10", "program": "dft", "energy_above_hull_meV_per_atom": 73, "band_gap_eV": 1.27, "band_gap_with_spin_orbit_eV": 1.24, "magnetic_order": "antiferromagnetic"}, "notes_on_the_results": {"notes": ["The gap with spin–orbit coupling is HSE06's, less the 0.03 eV that the coupling takes from the gap in r²SCAN+U+rVV10 on this structure.", "The remaining notes are on the crystal's structure and ground state.", "The spins lie 7.1 Å or more apart and hardly couple, so they would be paramagnetic at all but the lowest temperatures."]}, "run_times": {"this_property": ["HSE06 single point with band energies (22 atoms, 18 k-points, bands at 9 k-points, spin-polarised): 79 s on 32 vCPUs (Intel Xeon)."]}}